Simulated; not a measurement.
{"formula": "CrSi2", "space_group": "P6_222", "property": "point defect", "of": {"defect": "Sb on Si's site"}, "method": {"name": "HSE06 supercell at one k-point, with the atoms held where r²SCAN left them after a search in PBEsol, and corrected for its size", "program": "VASP 6.6.1, with our DFT code for the band gap and the permittivities, and pydefect 0.10.1 for the correction", "known_error": "Twenty donors' levels were 0.13 eV from measured ones on average, but the eight deeper than 0.1 eV were 0.3 off and the worst 1.2."}, "notes": ["Charges from +1 to −1 were calculated, in a supercell of 72 atoms whose images lie 9.9 Å apart. There, at one mean-value k-point, away from Γ, VASP relaxed seven defect structures with PBEsol, and then, with r²SCAN, the best at each charge that the defect held. A relaxation stops, often at its first step in the second functional, once it is predicted to gain under 4 meV more in the first or 8 meV in the second, and that gain is counted. One that runs out of steps may have up to 50 meV left. The size correction (after Kumagai and Oba) uses a static permittivity of 49 to 56 by axis.", "Only the nearest neighbours are listed, so longer bonds may be left out.", "The remaining notes are on the crystal's structure and ground state.", "A real form can lie above another if it is made at high pressure or temperature. DFT can also misrank two forms, as r²SCAN puts rutile above anatase, and hcp Co above bcc.", "r²SCAN puts the magnetic metals Cr, Fe and Co too low in energy beside many of their compounds, so one that has been made can seem unstable, most of all where that element is among its competing phases.", "In an intermetallic compound, boride, carbide or silicide of a transition metal, the gap in r²SCAN can be too wide as well as too narrow."], "caution": "The crystal's structure or ground state is in some doubt; see the notes after the results.", "structure": {"cell": {"a": 4.365, "c": 6.314}, "sites": [["Cr", "3c", 0.5, 0, 0], ["Si", "6i", 0.1662, 0.3324, 0]], "relaxed_in": "r²SCAN", "starting_structure": "a measured one from the Crystallography Open Database"}, "values": {"host_band_gap_eV": 1.38, "stable_charges": [1, 0], "transition_levels": [{"charges": "+1/0", "above_valence_band_eV": 0.84, "below_conduction_band_eV": 0.53}]}, "ground_state": {"method": "r²SCAN", "program": "our DFT code", "energy_above_hull_meV_per_atom": 21, "magnetic_order": "none"}, "notes_on_the_results": {"notes": ["VASP then ran HSE06 on two of the defect's structures and on the perfect cell, with the atoms held. Those are the states that were stable in r²SCAN or might become so, and the hybrid hasn't tested any other charge. The valence-band top is the perfect cell's highest level, moved by r²SCAN's step from its k-point to the true top, and the gap of 1.4 eV is HSE06's by our DFT code.", "As the Fermi level rises through the gap, the defect's charge goes from +1 to 0. (+1/0) lies 0.84 eV above the valence-band top and 0.53 eV below the conduction-band bottom. No negative state was found to be stable in the gap.", "Counting from the valence-band top, the study from r²SCAN's energies, in the same gap, has (+1/0) at 1.35 eV. Not all of that study's levels are settled.", "At a charge of +1, it has 5 Cr at 2.51 to 2.59 Å and 9 Si at 2.58 to 3.06 Å, where Si had 5 Cr at 2.45 to 2.52 Å and 9 Si at 2.45 to 3.04 Å. At a charge of 0, with one unpaired electron and 54% of the atoms' spin on two Cr, it has 5 Cr at 2.53 to 2.61 Å and 9 Si at 2.58 to 3.06 Å, where Si had 5 Cr at 2.45 to 2.52 Å and 9 Si at 2.45 to 3.04 Å.", "The remaining notes are on the crystal's structure and ground state.", "The crystal lies 21 meV per atom above another structure of this formula, one from the Materials Project in space group I4/mmm."]}, "run_times": {"this_property": ["Our DFT code, r²SCAN single point (9 atoms, 108 k-points): 5 s on 4 vCPUs (AMD EPYC).", "Our DFT code, HSE06 single point with band energies (9 atoms, 180 k-points, bands at 2 k-points): 39 s on 16 vCPUs (AMD EPYC).", "Our DFT code, r²SCAN single point with band energies (9 atoms, 245 k-points, bands at 4 k-points): 5 s on 4 vCPUs (AMD EPYC).", "Our DFT code, r²SCAN DFPT Γ-point phonons, permittivity and Born charges with their ground state (9 atoms, 486 k-points, 486-point k-mesh for the density and further k-points of its own for the field's response): 30 s on 16 vCPUs (AMD EPYC).", "pydefect, finite-size charge corrections, 7 runs: 2 s each on 4 vCPUs (AMD EPYC), summing to 14 s.", "Its runs, timed or not, include those on the perfect crystal, and the semilocal search for the defect's structures."]}}